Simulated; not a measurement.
{"film": "CoSi2", "face": "CoSi₂(111)", "precursor": "Co(iPr-dad)2", "co_reactants": ["SiHCl3", "H2"], "abbreviations": {"iPr-dad": "1,4-diisopropyl-1,4-diazabutadiene, C8H16N2"}, "about": "A calculated cycle of thermal atomic layer deposition (ALD), in growth on one face of the film itself, so it says nothing of nucleation on another material. Its values are calculated, and use a measurement only where they say so. The precursor and the process may never have been tried, and volatility wasn't calculated. * marks an adsorbed species, (g) a gas and (s) a solid. Formulas show which atoms are joined, and no multiple bonds.", "caveat": "In rev-vdW-DF2's tests of this slab with Cl, CO and an adatom, a finer k-mesh than the energies' moved an energy of adsorption by up to 0.02 eV (1.6%), a wider cell (where the site was the same) by 0.01 eV (1.2%), and more held layers by 0.09 eV (7.5%), where the percentages are of those energies' mean size.", "series": ["Thermal ALD on CoSi₂(111) with SiHCl3 and then H2, in which the metal's precursor changes", "Thermal ALD on CoSi₂(111) from Co(iPr-dad)2, in which the co-reactant changes", "Thermal ALD from Co(iPr-dad)2 and SiHCl3 and then H2, in which the film or its face changes"], "conditions": "Co(iPr-dad)2 at 10 Pa for 2 s, then SiHCl3 at 100 Pa for 10 s, then H2 at 100 Pa for 10 s, each followed by 5 s in vacuum.", "method": {"slab": "The slab was cut from the crystal at rev-vdW-DF2's lattice (a = 5.349 Å), and is 10.7 Å thick, with its lowest 50% of atoms held and Si outermost. In rev-vdW-DF2 it had the lowest surface energy of 18 endings of 9 low-index faces that aren't polar, each in its smallest cell, at chemical potentials midway between those of the film's equilibria with its two neighbouring solids.", "dft": "Plane-wave PAW DFT in our DFT code. Each adsorbed fragment and each step was calculated alone on a slab about 11 to 14 Å wide. Learned potentials proposed poses and paths, and rev-vdW-DF2 gave the structures and the adsorbates' harmonic vibrations. r²SCAN+rVV10, optB88-vdW and RPBE are single points on those. optB88-vdW is close kin to rev-vdW-DF2, so their agreement shows little. RPBE has no dispersion, and can leave a molecule unbound on those structures, which acts as a false barrier to its landing, so its kinetics means little for bulky precursors.", "network": "The steps were listed by rule: the loss of each ligand, the scissions of small fragments, chosen transfers of H and of ligands, and the ways to volatile products. A step outside that list may be faster. A metal complex or silane that any of our cycles doses is taken only in the pose in which it lands, even where a step makes it on the face. Some have a form that is lower by 0.2 to about 2 eV, so such a step can be far too slow. A larger ligand breaks down only by the one or two routes that a rough search with the learned potential PET-MAD found easiest, and takes H in one order. That choice matters: for one Ru precursor, adding other cycles' carbon fragments cut the growth 7 to 600 times, and the precursor's own deposition thousands of times.", "rates": "Harmonic transition-state theory, on the adsorbates' own modes less a saddle's lowest, with those under 50 cm⁻¹ raised to that, and ideal gases with their full entropy. There's no tunnelling, and equivalent paths count once. Diffusion and a molecule's landing in its adsorbed state are assumed to have no barrier. An atom joins or leaves a solid, with no barrier, as a bare adatom. On a flat face a lone one usually lies well above the solid, so the last ligand may leave more easily at a real step or island. A metal atom can also do so with one of the face's O, as at a kink, and in a further run with one halogen. Either can give etching, which may or may not be real. Where DFT's layers of a compound film's own elements, or of Al or Zn, gather into islands, atoms also pass straight between those and the solids, which can speed etching as well as growth, though a step's values are a lone adatom's. Other atoms first have to leave theirs.", "simulation": "Our own mean-field rate equations, with 15 sites a nm² and nothing fitted to measurements, ran from the clean face for up to 100 cycles. Residues can go on building up for thousands, so even a growth that isn't marked as still changing may later fall, or stop. By-products never return, one with a metal, Si or B but no C or H leaves no faster than its vapour pressure in that functional allows (where it isn't also a reactant, and the calculated solids and 100 Pa of O2 can make it up; RPBE's is often many powers of ten above the others', and can give false etching), and the face keeps its structure. In a cycle, residues stay on top and block the face, and a solid that their chemical potentials favour is only noted. The precursor was also run by itself, on the steps that all its cycles on this face share, and once more with its metal's carbides, nitrides, oxides and phosphides free to grow and one atomic layer of the film within reach. Any carbon of its own can also become graphite, with no barrier, in a third such run, and in no other. In those three its own O, and its N except on a nitride, are crowded as its other fragments are. No other solid has a surface of its own, so the model can miss the growth of an oxide that ends a real window. The cycles ended sooner only where they repeated exactly, or were very slow to integrate. Any others are marked as still changing if their deposit varied by over 5% plus 0.005 atoms a nm² in the last 30, unless they swing. A swing's mean can depend on the time steps. The metal and each calculated compound of the film's two elements can grow, with no barrier to nucleation or to mixing, though a bare metal atom reaches a compound only through its pure solid, and one atomic layer of the earlier film can react in each cycle, or in the whole of a reactant's run by itself. Many windows rest on that depth. Si or B that nothing takes up stays adsorbed, so its dose limits itself by assumption. Bare foreign adatoms that are under 1e-20 a site name no solid, unless the face also holds islands of them, or bare carbon chains.", "crowding": "A fragment's binding weakens as in DFT's layers of it, or of one with the same two or more atoms other than H, and steeply beyond the densest, which a small cell can make too sharp for a large ligand. Any other, and NH3, is raised by the layer's spreading pressure times its van der Waals footprint, and if it's volatile by at most its binding. Any attraction in DFT's layers is left out, unless single atoms gather into islands. A gas with a calculated vapour pressure counts as volatile above 1e-4 Pa, a sharp switch that can itself start or stop the growth. Only this cycle's own layers lend their curves, so another cycle on this face may crowd the same fragment differently. A molecule that may lie on top of the layer takes almost no room, so one that evaporates slowly can pile up past a layer. A metal complex's saddle is raised as its reactants are, and any other by the mean of its two sides. There are no hydrogen bonds between unlike species, so NH3 and H2O are hindered too much. In 5678 of our rev-vdW-DF2 calculations of a fragment or a saddle in a layer of another, made after this rule was chosen, the mean rise was 0.52 eV, and 0.80 eV by this rule, whose mean error was 0.50 eV (77% of the rises' mean size). 40% of those layers were of O, CO, Cl or F, and 75% on pure metals. A full layer can jam, since a step's products need their whole size in it, which can give a false lack of growth. Growth can be very sensitive to those sizes: making one residue 7% smaller cut one cycle's a hundredfold, and giving fragments that differ only in H their own sizes, in place of one, moved some onsets by over 200 K, in several functionals alike. The model also assumes that H crowds only H, that bare metal atoms crowd only each other, that a co-reactant's own O, N, halogen, Si, B, Al or Zn species crowd only each other (but for O beside a halide or oxide precursor), and that all the rest crowd each other. In DFT's layers those groups do crowd each other. The assumption stands in for a real layer's defects and for reactions on top of it, so the groups' amounts can add up to more than a real face holds. One further run has a single group. Where a layer was calculated in two cells, and its lone fragment binds more strongly in the wider one than in the narrower, that gain is left out, as is any smaller repulsion."}, "checks_against_measurements": ["This model missed our pass mark against published processes (70% of each outcome right, and temperatures within 50 K, better than guessing their median and 75% in order). So did an earlier version, whose cases guided its changes. It ran at its own doses, on flat faces, and is fitted to no case, but wasn't built blind to any. Growth counted, self-limited or not, at any temperature that the paper tried, unless one foreign solid stayed favoured. The figures are rev-vdW-DF2's. Its new cases are too few for a pass. Of 6 processes that grew the metal, it grew it in 3, but all of those are just old cases with one more dose. In 6 that grew an oxide or a nitride, it grew no metal, but nothing else either. For 7 precursors, its temperatures of decomposition were a mean 219 K from the published ones (42% of the absolute temperature; +162 K with its sign), or 120 K (23%; +40 K) if their carbon can become graphite, against 85 K for guessing their median. Many of the published ones are only upper bounds, and one is disputed. On the old cases, which are no test of the changes, it grew the metal in 19 of the 24 that did (RPBE in 4, and rev-vdW-DF2 in 2 if every adsorbate crowds every other), and wrongly in 3 of the 11 that didn't. It was off by 78 K (16%; +58 K) in 18 lowest reported temperatures of growth, against 47 K for guessing, and by 267 K (50%; +255 K) in 8 of decomposition, or 126 K (24%; +37 K) with graphite, against 86 K. Temperatures outside 50 to 650 °C count as those ends, and without graphite 9 of the 15 precursors didn't decompose below 650 °C. Most of the processes that grew the metal burn the ligands of Ru, Rh or Ir, and none confirms the model's growth from a chloride, or of a silicide or an aluminide.", "Against the tabulated enthalpies of 26 whole reactions of 12 precursors (halides, carbonyls and RuO₄), for each molecule of precursor, the mean absolute error was 1.57 eV (47% of the mean size) in rev-vdW-DF2, 1.59 (47%) in r²SCAN+rVV10, 1.94 (57%) in optB88-vdW and 1.76 (52%) in RPBE. Every one was too far uphill in every method, so the methods' spread doesn't show this error. VASP repeated three of them in all but RPBE, and was a further 0.05 to 0.36 eV uphill (2% to 13% of the error). In rev-vdW-DF2, 93 differences between them of over 0.3 eV (5.1 on average) were 15% off, and 95% had the right sign. So rev-vdW-DF2 missed our pass mark (0.5 eV and 15%). For 3 that burn two precursors' ligands, the mean absolute error was 5.53 eV (8.9% of the mean size) in rev-vdW-DF2, 4.46 (7.1%) in r²SCAN+rVV10, 5.67 (9.1%) in optB88-vdW and 4.88 (7.8%) in RPBE. So rev-vdW-DF2 missed our pass mark (the same).", "Against 15 barriers of small molecules on Ru, Rh, Ir and NiAl, derived from measurements (three are those of functionals that match molecular beams, one of them RPBE), the mean absolute error was 0.41 eV (46% of the mean size) in rev-vdW-DF2, 0.50 (55%) in r²SCAN+rVV10, 0.35 (39%) in optB88-vdW and 0.16 (18%) in RPBE. On average rev-vdW-DF2 put the 7 from the gas 0.56 eV (77%) too low, the 5 splittings on the surface 0.29 eV (31%) too low and the 3 recombinations 0.28 eV (22%) too high. In rev-vdW-DF2, 29 differences between them of over 0.2 eV (0.87 on average) were 58% off, and 86% had the right sign. So rev-vdW-DF2 missed our pass mark (0.2 eV and 25%, with differences under 50% off and 85% right in sign). RPBE met it. Trends between faces are barely tested. No measured case had a halogen, a precursor or a large ligand, or was on Mo or a silicide.", "Against 9 binding energies of H, O and small molecules on Ru, Rh and Ir, derived from measurements, the mean absolute error was 0.33 eV (29% of the mean size) in rev-vdW-DF2, 0.49 (43%) in r²SCAN+rVV10, 0.33 (29%) in optB88-vdW and 0.29 (25%) in RPBE. In rev-vdW-DF2, all of them were too strong. RPBE's error is mostly that of NH₃ and two alkanes, which it binds too weakly or not at all. In rev-vdW-DF2, 7 differences between them of over 0.2 eV (0.61 on average) were 25% off, and 100% had the right sign. So rev-vdW-DF2 missed our pass mark (0.2 eV and 25%, with differences under 50% off and 85% right in sign). Trends between faces are barely tested. No measured case had a halogen, a precursor or a large ligand, or was on Mo or a compound."], "this_network": {"fragments": 99, "steps": {"with a saddle": 132, "with an estimated top": 1, "dropped, since a fragment of theirs falls apart by itself": 1, "left out for want of a value": 1}, "layers": 18, "left_out": ["Co(CH3CH(CH3)NCHCNCH(CH3)CH3)* → Co* + CH3CH(CH3)NCHCNCH(CH3)CH3*"]}, "how_steps_are_given": "Each functional's list is the reaction energy and the barrier (electronic, in eV), and log10 of the rate constant per second at 200, 300 and 400 °C. All are for the bare face, and count from reactants that lie apart, so crowding changes them. A rate is the constant times each reactant's coverage, and a landing's is for one site at its dose's pressure. The bonds and the prefactor are rev-vdW-DF2's, and the prefactor goes with the electronic barrier at 300 °C. The lists of fastest steps rank only scissions, chosen transfers and desorption, and not additions or most other reverse steps, which may be faster.", "cycle": {"simulation": "rev-vdW-DF2's at 475 °C", "outcome": "self-limited growth, off the film's composition, with solid C favoured", "its last cycle's balance for each Co atom, to two figures, without traces but with side reactions, which an endless supply of gas can make huge": "Co(iPr-dad)2(g) + 180 SiHCl3(g) → CoSi(s) + 0.37 CH3CCH(g) + 180 SiCl2(g) + 2 CH3CN(g) + 0.8 C2H4(g) + 4.6 C2H2(g) + 0.094 HCN(g) + 2.1 H2(g) + 0.055 CH3(g) + 180 HCl(g) + 1.9 NH3(g)", "route": "One closed route along that cycle's net flows, for one unit of CoSi. Others run beside it, so its net reaction needn't be the balance. On balance this route takes up no H2.", "net": {"reaction": "Co(iPr-dad)2(g) + SiHCl3(g) → CoSi(s) + 2 CH3CN(g) + C2H4(g) + 5 C2H2(g) + 2 H2(g) + 3 HCl(g) + 2 NH3(g)", "electronic energy, and free energy at 200, 300 and 400 °C with each gas at 1 bar, in eV": {"rev-vdW-DF2": [16.68, 5.61, 3.61, 1.6], "r²SCAN+rVV10": [18.31, 7.23, 5.23, 3.23], "optB88-vdW": [16.78, 5.7, 3.7, 1.7], "RPBE": [13.5, 2.42, 0.42, -1.59]}, "agreement": "The functionals agree on the sign at 300 °C, where they differ by up to 4.81 eV, or 148% of its mean size.", "by_other_methods": {"about": "Enthalpy at 298 K, partly from measurement. The gases and the solid's free atoms are in each method, in Gaussians, with rev-vdW-DF2's vibrations. The atoms condense by their elements' measured enthalpies of sublimation (CRC Handbook, 2000), and a compound forms from its elements in rev-vdW-DF2. It has no spin–orbit coupling, whose lowering of a heavy atom would put deposition further downhill. No rate or simulation uses it. Against the tabulated enthalpies of 12 reductions of gaseous halides and oxides by H₂, the mean absolute error was 0.46 eV (20% of the mean size) in ωB97M-V, 0.55 (23%) in ωB97M(2) and 0.35 (15%) in CCSD(T). So ωB97M-V missed our pass mark (0.5 eV and 15%). On the 26 reactions by which the slabs' methods were checked, the mean absolute error was 0.72 eV (21% of the mean size) in ωB97M-V, 0.85 (25%) in ωB97M(2) and 0.32 (9.4%) in CCSD(T). On the 3 that burn ligands, the mean absolute error was 1.68 eV (2.7% of the mean size) in ωB97M-V, 1.68 (2.7%) in ωB97M(2) and 0.32 (2.1%) in CCSD(T) (on the 1 that gave a value). No scored case had Rh or Ir. The double hybrid ωB97M(2) can break down on Ni and Co complexes: it gives 4.0 eV for Ni(CO)4 → Ni + 4 CO, over twice CCSD(T)'s 1.9. No scored case had Co.", "enthalpy_at_25_°C_eV": {"ωB97M-V": 14.59, "ωB97M(2)": 14.6}}}, "doses": [{"dose": "Co(iPr-dad)2", "sum": "Co(iPr-dad)2(g) → Co(CH3CH(CH3)NCHCNCH(CH3)CH3)* + CH3CN(g) + 1/2 C2H4(g) + 5/2 C2H2(g) + 7/2 H2(g) + N*", "steps": [{"step": "Co(iPr-dad)2(g) → Co(iPr-dad)2*", "rev-vdW-DF2": [-1.5, 0.0, 3.6, 3.6, 3.6], "r²SCAN+rVV10": [-1.44, 0.0, 3.6, 3.6, 3.6], "optB88-vdW": [-1.7, 0.0, 3.6, 3.6, 3.6], "RPBE": [0.4, 0.4, -9.0, -8.0, -7.3]}, {"step": "Co(iPr-dad)2* → Co(iPr-dad)* + iPr-dad*", "note": "Its top is the highest of several saddles.", "rev-vdW-DF2": [-3.36, 0.62, 7.5, 8.6, 9.3], "r²SCAN+rVV10": [-3.72, 0.35, 10.3, 10.9, 11.3], "optB88-vdW": [-3.02, 0.59, 7.8, 8.8, 9.6], "RPBE": [-2.01, 0.52, 8.5, 9.4, 10.1], "bonds_at_the_saddle": "Co–N 2.94 Å", "log10_prefactor": 14.0}, {"step": "Co(iPr-dad)* → Co(CH3CH(CH3)NCHCNCH(CH3)CH3)* + H*", "rev-vdW-DF2": [-0.28, 1.0, 4.3, 5.9, 7.0], "r²SCAN+rVV10": [-0.48, 0.89, 5.4, 6.8, 7.8], "optB88-vdW": [-0.11, 1.17, 2.4, 4.4, 5.7], "RPBE": [-0.34, 0.99, 4.4, 6.0, 7.1], "bonds_at_the_saddle": "C–H 1.52 Å", "log10_prefactor": 14.7}, {"step": "iPr-dad* → CH3CH(CH3)NCHCNCH(CH3)CH3* + H*", "rev-vdW-DF2": [-0.13, 0.59, 9.5, 10.3, 10.9], "r²SCAN+rVV10": [-0.17, 0.65, 8.8, 9.7, 10.4], "optB88-vdW": [-0.1, 0.62, 9.1, 10.0, 10.6], "RPBE": [-0.49, 0.21, 13.0, 13.1, 13.1], "bonds_at_the_saddle": "C–H 1.57 Å", "log10_prefactor": 15.5}, {"step": "CH3CH(CH3)NCHCNCH(CH3)CH3* → CH3CH(CH3)NCHC* + CH3CH(CH3)N*", "rev-vdW-DF2": [0.5, 1.16, 1.2, 3.2, 4.7], "r²SCAN+rVV10": [0.54, 1.31, -0.4, 2.0, 3.6], "optB88-vdW": [0.47, 1.13, 1.5, 3.5, 4.9], "RPBE": [0.42, 1.2, 0.7, 2.9, 4.4], "bonds_at_the_saddle": "N–C 2.16 Å", "log10_prefactor": 13.4}, {"step": "CH3CH(CH3)NCHC* → CH3C(CH3)NCHC* + H*", "rev-vdW-DF2": [0.41, 1.24, 1.4, 3.3, 4.7], "r²SCAN+rVV10": [0.36, 1.25, 1.2, 3.2, 4.6], "optB88-vdW": [0.46, 1.32, 0.4, 2.6, 4.1], "RPBE": [0.38, 1.47, -1.2, 1.2, 3.0], "bonds_at_the_saddle": "C–H 1.57 Å", "log10_prefactor": 14.2}, {"step": "CH3C(CH3)NCHC* → CH3C(CH2)NCHC* + H*", "rev-vdW-DF2": [0.25, 0.8, 5.9, 7.1, 7.9], "r²SCAN+rVV10": [0.01, 0.78, 6.0, 7.2, 8.0], "optB88-vdW": [0.37, 0.85, 5.3, 6.6, 7.5], "RPBE": [0.56, 0.94, 4.3, 5.8, 6.8], "bonds_at_the_saddle": "C–H 1.59 Å", "log10_prefactor": 14.1}, {"step": "CH3C(CH2)NCHC* → CH3C(CH)NCHC* + H*", "rev-vdW-DF2": [-0.42, 0.23, 11.7, 11.9, 12.1], "r²SCAN+rVV10": [-0.43, 0.24, 11.5, 11.8, 12.0], "optB88-vdW": [-0.42, 0.25, 11.4, 11.7, 12.0], "RPBE": [-0.44, 0.24, 11.5, 11.8, 12.1], "bonds_at_the_saddle": "C–H 1.67 Å", "log10_prefactor": 13.9}, {"step": "CH3C(CH)NCHC* → CH3C(CH)N* + CHC*", "rev-vdW-DF2": [0.23, 1.45, -0.5, 2.1, 3.9], "r²SCAN+rVV10": [0.05, 1.47, -0.8, 1.9, 3.8], "optB88-vdW": [0.22, 1.35, 0.5, 3.0, 4.7], "RPBE": [0.27, 1.32, 0.8, 3.2, 4.9], "bonds_at_the_saddle": "C–N 2.53 Å", "log10_prefactor": 14.8}, {"step": "CH3CH(CH3)N* → CH3C(CH3)N* + H*", "rev-vdW-DF2": [-0.53, 0.48, 9.1, 9.7, 10.2], "r²SCAN+rVV10": [-0.72, 0.43, 9.5, 10.1, 10.5], "optB88-vdW": [-0.49, 0.52, 8.6, 9.4, 9.9], "RPBE": [-0.58, 0.59, 7.8, 8.7, 9.3], "bonds_at_the_saddle": "C–H 1.53 Å", "log10_prefactor": 13.9}, {"step": "CH3C(CH3)N* → CH3C(CH2)N* + H*", "rev-vdW-DF2": [-0.02, 1.45, -1.8, 0.6, 2.4], "r²SCAN+rVV10": [-0.17, 1.44, -1.6, 0.8, 2.5], "optB88-vdW": [0.05, 1.54, -2.7, -0.2, 1.7], "RPBE": [0.2, 1.67, -4.1, -1.3, 0.7], "bonds_at_the_saddle": "C–H 1.62 Å", "log10_prefactor": 13.4}, {"step": "CH3C(CH2)N* → CH3CN* + CH2*", "rev-vdW-DF2": [0.79, 1.59, -3.4, -0.5, 1.5], "r²SCAN+rVV10": [0.73, 1.54, -2.8, 0.0, 1.9], "optB88-vdW": [0.82, 1.67, -4.2, -1.2, 1.0], "RPBE": [0.84, 1.7, -4.5, -1.4, 0.7], "bonds_at_the_saddle": "C–C 2.05 Å", "log10_prefactor": 13.5}, {"step": "CH3C(CH)N* → CH2C(CH)N* + H*", "rev-vdW-DF2": [0.36, 1.16, 1.7, 3.6, 4.9], "r²SCAN+rVV10": [0.3, 1.18, 1.5, 3.4, 4.7], "optB88-vdW": [0.44, 1.23, 0.9, 2.9, 4.3], "RPBE": [0.53, 1.32, 0.1, 2.2, 3.7], "bonds_at_the_saddle": "C–H 1.73 Å", "log10_prefactor": 13.8}, {"step": "CH2C(CH)N* → CHC(CH)N* + H*", "rev-vdW-DF2": [0.56, 1.05, 3.7, 5.4, 6.6], "r²SCAN+rVV10": [0.43, 0.95, 4.7, 6.2, 7.3], "optB88-vdW": [0.64, 1.17, 2.4, 4.3, 5.7], "RPBE": [0.63, 1.15, 2.6, 4.5, 5.8], "bonds_at_the_saddle": "C–H 1.75 Å", "log10_prefactor": 14.6}, {"step": "CHC(CH)N* → CHCCH* + N*", "rev-vdW-DF2": [1.11, 1.75, -4.5, -1.3, 1.0], "r²SCAN+rVV10": [0.98, 1.79, -4.9, -1.7, 0.7], "optB88-vdW": [1.02, 1.62, -3.1, -0.2, 1.9], "RPBE": [1.17, 1.82, -5.3, -1.9, 0.4], "bonds_at_the_saddle": "C–N 2.06 Å", "log10_prefactor": 14.1}, {"step": "CHCCH* → CHC* + CH*", "rev-vdW-DF2": [0.91, 1.33, -0.8, 1.6, 3.3], "r²SCAN+rVV10": [0.89, 1.49, -2.5, 0.2, 2.1], "optB88-vdW": [0.95, 1.32, -0.7, 1.6, 3.3], "RPBE": [1.02, 1.36, -1.1, 1.3, 3.0], "bonds_at_the_saddle": "C–C 2.43 Å", "log10_prefactor": 13.3}, {"step": "CH3CN* → CH3CN(g)", "rev-vdW-DF2": [1.25, 1.25, 4.6, 6.8, 8.3], "r²SCAN+rVV10": [1.5, 1.5, 1.8, 4.5, 6.4], "optB88-vdW": [1.18, 1.18, 5.3, 7.3, 8.8], "RPBE": [0.4, 0.4, 13.0, 13.1, 13.1], "log10_prefactor": 17.7}, {"step": "CHC* + H* → C2H2*", "times": "2", "rev-vdW-DF2": [-0.89, 0.84, 4.1, 5.7, 6.7], "r²SCAN+rVV10": [-0.87, 0.99, 2.5, 4.3, 5.6], "optB88-vdW": [-0.92, 0.82, 4.3, 5.8, 6.9], "RPBE": [-0.88, 0.91, 3.4, 5.0, 6.2], "bonds_at_the_saddle": "C–H 1.81 Å", "log10_prefactor": 13.0}, {"step": "2 CH2* → C2H4*", "times": "1/2", "rev-vdW-DF2": [0.01, 0.72, 4.9, 6.3, 7.2], "r²SCAN+rVV10": [0.01, 0.73, 4.8, 6.1, 7.1], "optB88-vdW": [0.08, 0.73, 4.7, 6.1, 7.1], "RPBE": [-0.03, 0.72, 4.8, 6.2, 7.2], "bonds_at_the_saddle": "C–C 2.18 Å", "log10_prefactor": 12.5}, {"step": "C2H4* → C2H4(g)", "times": "1/2", "rev-vdW-DF2": [0.76, 0.76, 9.4, 10.7, 11.6], "r²SCAN+rVV10": [1.09, 1.09, 5.9, 7.8, 9.1], "optB88-vdW": [0.63, 0.63, 10.8, 11.9, 12.6], "RPBE": [0.1, 0.1, 13.0, 13.1, 13.1], "log10_prefactor": 17.4}, {"step": "2 CH* → C2H2*", "times": "1/2", "rev-vdW-DF2": [-1.77, 0.31, 10.4, 11.0, 11.3], "r²SCAN+rVV10": [-1.72, 0.69, 6.4, 7.6, 8.5], "optB88-vdW": [-1.86, 0.16, 12.0, 12.3, 12.4], "RPBE": [-1.93, 0.04, 13.0, 13.1, 13.1], "bonds_at_the_saddle": "C–C 2.70 Å", "log10_prefactor": 13.7}, {"step": "C2H2* → C2H2(g)", "times": "5/2", "rev-vdW-DF2": [2.49, 2.49, -8.4, -3.9, -0.8], "r²SCAN+rVV10": [2.83, 2.83, -12.0, -6.9, -3.3], "optB88-vdW": [2.39, 2.39, -7.4, -3.1, 0.0], "RPBE": [1.85, 1.85, -1.5, 1.7, 4.0], "log10_prefactor": 18.0}, {"step": "2 H* → H2*", "times": "7/2", "rev-vdW-DF2": [0.66, 1.22, 1.5, 3.9, 5.5], "r²SCAN+rVV10": [0.96, 1.37, -0.1, 2.6, 4.4], "optB88-vdW": [0.55, 1.17, 2.0, 4.3, 5.9], "RPBE": [0.55, 1.21, 1.6, 3.9, 5.6], "bonds_at_the_saddle": "H–H 0.77 Å", "log10_prefactor": 14.6}, {"step": "H2* → H2(g)", "times": "7/2", "rev-vdW-DF2": [0.05, 0.05, 11.2, 11.2, 11.1], "r²SCAN+rVV10": [0.04, 0.04, 11.3, 11.3, 11.2], "optB88-vdW": [0.06, 0.06, 11.1, 11.1, 11.0], "RPBE": [-0.01, 0.0, 11.9, 11.7, 11.6], "log10_prefactor": 11.6}]}, {"dose": "SiHCl3", "sum": "Co* + SiHCl3(g) → CoSi(s) + HCl(g) + 2 Cl*", "steps": [{"step": "SiHCl3(g) → SiHCl3*", "rev-vdW-DF2": [-0.39, 0.0, 4.8, 4.8, 4.7], "r²SCAN+rVV10": [-0.41, 0.0, 4.8, 4.8, 4.8], "optB88-vdW": [-0.5, 0.0, 4.8, 4.8, 4.8], "RPBE": [0.22, 0.22, -1.1, -0.4, 0.1]}, {"step": "SiHCl3* → SiCl3* + H*", "rev-vdW-DF2": [-1.03, 0.6, 6.7, 7.7, 8.4], "r²SCAN+rVV10": [-1.23, 0.54, 7.3, 8.2, 8.8], "optB88-vdW": [-0.86, 0.7, 5.7, 6.8, 7.7], "RPBE": [-0.66, 0.72, 5.4, 6.6, 7.5], "bonds_at_the_saddle": "Si–H 1.65 Å", "log10_prefactor": 13.0}, {"step": "SiCl3* → SiCl2* + Cl*", "rev-vdW-DF2": [0.09, 0.36, 9.0, 9.6, 10.1], "r²SCAN+rVV10": [-0.09, 0.31, 9.5, 10.1, 10.5], "optB88-vdW": [0.15, 0.39, 8.6, 9.3, 9.8], "RPBE": [0.08, 0.38, 8.8, 9.5, 10.0], "bonds_at_the_saddle": "Cl–Si 2.86 Å", "log10_prefactor": 12.8}, {"step": "SiCl2* → SiCl* + Cl*", "rev-vdW-DF2": [0.04, 0.71, 5.3, 6.7, 7.6], "r²SCAN+rVV10": [-0.22, 0.8, 4.4, 5.9, 6.9], "optB88-vdW": [0.2, 0.73, 5.2, 6.5, 7.5], "RPBE": [-0.05, 0.77, 4.8, 6.2, 7.2], "bonds_at_the_saddle": "Si–Cl 2.74 Å", "log10_prefactor": 12.9}, {"step": "SiCl* → Cl* + Si*", "rev-vdW-DF2": [0.26, 0.64, 6.3, 7.5, 8.3], "r²SCAN+rVV10": [0.38, 0.96, 2.9, 4.7, 6.0], "optB88-vdW": [0.25, 0.52, 7.6, 8.6, 9.2], "RPBE": [0.49, 0.93, 3.3, 5.0, 6.2], "bonds_at_the_saddle": "Si–Cl 3.12 Å", "log10_prefactor": 13.2}, {"step": "Cl* + H* → HCl*", "rev-vdW-DF2": [1.07, 1.29, 0.7, 3.0, 4.7], "r²SCAN+rVV10": [1.38, 1.6, -2.5, 0.3, 2.4], "optB88-vdW": [1.01, 1.28, 0.9, 3.1, 4.8], "RPBE": [0.81, 1.18, 1.9, 4.0, 5.5], "bonds_at_the_saddle": "Cl–H 1.49 Å", "log10_prefactor": 14.4}, {"step": "HCl* → HCl(g)", "rev-vdW-DF2": [0.22, 0.22, 12.0, 12.2, 12.4], "r²SCAN+rVV10": [0.22, 0.22, 12.0, 12.3, 12.4], "optB88-vdW": [0.25, 0.25, 11.6, 12.0, 12.2], "RPBE": [0.0, 0.0, 13.0, 13.1, 13.1], "log10_prefactor": 14.2}, {"step": "Co* → Co(s)", "reaction_energy_eV": {"rev-vdW-DF2": 0.24, "r²SCAN+rVV10": 0.29, "optB88-vdW": 0.21, "RPBE": 0.38}}, {"step": "1/2 Co(s) + Si* → 1/2 CoSi2(s)", "reaction_energy_eV": {"rev-vdW-DF2": -0.63, "r²SCAN+rVV10": -0.51, "optB88-vdW": -0.66, "RPBE": -0.47}}, {"step": "CoSi2(s) → CoSi(s) + Si*", "times": "1/2", "reaction_energy_eV": {"rev-vdW-DF2": 0.13, "r²SCAN+rVV10": 0.12, "optB88-vdW": 0.24, "RPBE": -0.01}}, {"step": "Co(s) + Si* → CoSi(s)", "times": "1/2", "reaction_energy_eV": {"rev-vdW-DF2": -1.12, "r²SCAN+rVV10": -0.89, "optB88-vdW": -1.07, "RPBE": -0.95}}]}, {"dose": "H2", "sum": "Co(CH3CH(CH3)NCHCNCH(CH3)CH3)* + 3/2 H2(g) + 2 Cl* + N* → Co* + CH3CN(g) + 1/2 C2H4(g) + 5/2 C2H2(g) + 2 HCl(g) + 2 NH3(g)", "steps": [{"step": "H2(g) → H2*", "times": "3/2", "rev-vdW-DF2": [-0.05, 0.0, 5.8, 5.7, 5.7], "r²SCAN+rVV10": [-0.04, 0.0, 5.8, 5.7, 5.7], "optB88-vdW": [-0.06, 0.0, 5.8, 5.7, 5.7], "RPBE": [0.01, 0.01, 5.8, 5.7, 5.7]}, {"step": "H2* → 2 H*", "times": "3/2", "rev-vdW-DF2": [-0.66, 0.56, 5.0, 6.0, 6.7], "r²SCAN+rVV10": [-0.96, 0.4, 6.6, 7.4, 7.9], "optB88-vdW": [-0.55, 0.62, 4.4, 5.5, 6.3], "RPBE": [-0.55, 0.66, 4.0, 5.1, 6.0], "bonds_at_the_saddle": "H–H 0.77 Å", "log10_prefactor": 10.9}, {"step": "Co(CH3CH(CH3)NCHCNCH(CH3)CH3)* + H* → Co(iPr-dad)*", "rev-vdW-DF2": [0.28, 1.28, -0.5, 1.9, 3.6], "r²SCAN+rVV10": [0.48, 1.38, -1.5, 1.0, 2.8], "optB88-vdW": [0.11, 1.29, -0.5, 1.9, 3.5], "RPBE": [0.34, 1.32, -0.9, 1.5, 3.3], "bonds_at_the_saddle": "C–H 1.52 Å", "log10_prefactor": 13.2}, {"step": "Co(iPr-dad)* → Co* + iPr-dad*", "note": "Its top is the highest of several saddles.", "rev-vdW-DF2": [0.09, 1.36, -1.6, 0.9, 2.6], "r²SCAN+rVV10": [-0.29, 1.67, -4.9, -1.8, 0.4], "optB88-vdW": [0.16, 1.29, -0.9, 1.5, 3.2], "RPBE": [0.28, 1.31, -1.0, 1.4, 3.1], "bonds_at_the_saddle": "Co–N 2.06 Å", "log10_prefactor": 12.9}, {"step": "iPr-dad* → CH3CH(CH3)NCHCNCH(CH3)CH3* + H*", "values": "as above"}, {"step": "CH3CH(CH3)NCHCNCH(CH3)CH3* → CH3CH(CH3)NCHC* + CH3CH(CH3)N*", "values": "as above"}, {"step": "CH3CH(CH3)NCHC* → CH3C(CH3)NCHC* + H*", "values": "as above"}, {"step": "CH3C(CH3)NCHC* → CH3C(CH2)NCHC* + H*", "values": "as above"}, {"step": "CH3C(CH2)NCHC* → CH3C(CH)NCHC* + H*", "values": "as above"}, {"step": "CH3C(CH)NCHC* → CH3C(CH)N* + CHC*", "values": "as above"}, {"step": "CH3CH(CH3)N* → CH3C(CH3)N* + H*", "values": "as above"}, {"step": "CH3C(CH3)N* → CH3C(CH2)N* + H*", "values": "as above"}, {"step": "CH3C(CH2)N* → CH3CN* + CH2*", "values": "as above"}, {"step": "CH3C(CH)N* → CH2C(CH)N* + H*", "values": "as above"}, {"step": "CH2C(CH)N* → CHC(CH)N* + H*", "values": "as above"}, {"step": "CHC(CH)N* → CHCCH* + N*", "values": "as above"}, {"step": "CHCCH* → CHC* + CH*", "values": "as above"}, {"step": "CH3CN* → CH3CN(g)", "values": "as above"}, {"step": "CHC* + H* → C2H2*", "times": "2", "values": "as above"}, {"step": "2 CH2* → C2H4*", "times": "1/2", "values": "as above"}, {"step": "C2H4* → C2H4(g)", "times": "1/2", "values": "as above"}, {"step": "2 CH* → C2H2*", "times": "1/2", "values": "as above"}, {"step": "C2H2* → C2H2(g)", "times": "5/2", "values": "as above"}, {"step": "Cl* + H* → HCl*", "times": "2", "values": "as above"}, {"step": "HCl* → HCl(g)", "times": "2", "values": "as above"}, {"step": "H* + N* → NH*", "times": "2", "rev-vdW-DF2": [-0.59, 1.11, 1.6, 3.6, 5.0], "r²SCAN+rVV10": [-0.35, 1.5, -2.6, 0.2, 2.1], "optB88-vdW": [-0.64, 1.06, 2.2, 4.1, 5.5], "RPBE": [-0.84, 0.85, 4.4, 5.9, 7.0], "bonds_at_the_saddle": "N–H 1.61 Å", "log10_prefactor": 13.4}, {"step": "NH* + H* → NH2*", "times": "2", "rev-vdW-DF2": [-0.8, 0.71, 6.1, 7.4, 8.3], "r²SCAN+rVV10": [-0.98, 0.63, 7.0, 8.1, 8.9], "optB88-vdW": [-0.75, 0.76, 5.6, 7.0, 7.9], "RPBE": [-0.8, 0.73, 6.0, 7.3, 8.2], "bonds_at_the_saddle": "N–H 1.63 Å", "log10_prefactor": 13.7}, {"step": "NH2* + H* → NH3*", "times": "2", "rev-vdW-DF2": [0.34, 1.28, 1.5, 3.7, 5.4], "r²SCAN+rVV10": [0.49, 1.49, -0.8, 1.9, 3.8], "optB88-vdW": [0.32, 1.29, 1.4, 3.7, 5.3], "RPBE": [0.21, 1.23, 2.1, 4.2, 5.8], "bonds_at_the_saddle": "N–H 1.48 Å", "log10_prefactor": 15.0}, {"step": "NH3* → NH3(g)", "times": "2", "rev-vdW-DF2": [0.87, 0.87, 7.2, 8.6, 9.6], "r²SCAN+rVV10": [1.08, 1.08, 5.0, 6.8, 8.0], "optB88-vdW": [0.84, 0.84, 7.6, 8.9, 9.8], "RPBE": [0.47, 0.47, 11.5, 12.1, 12.6], "log10_prefactor": 16.3}]}]}, "competing_reactions": {"fastest_steps_of_each_reactant_and_ligand": {"Co(iPr-dad)2*": [{"step": "Co(iPr-dad)2* → Co(iPr-dad)* + iPr-dad*", "values": "as above"}, {"step": "Co(iPr-dad)2* → Co(iPr-dad)2(g)", "rev-vdW-DF2": [1.5, 1.5, 5.4, 8.0, 9.7], "r²SCAN+rVV10": [1.44, 1.44, 6.0, 8.5, 10.2], "optB88-vdW": [1.7, 1.7, 3.2, 6.2, 8.2], "RPBE": [-0.4, 0.0, 13.0, 13.1, 13.1], "log10_prefactor": 21.2}, {"step": "Co(iPr-dad)2* → Co(CH3CH(CH3)NCHCNCH(CH3)CH3)(iPr-dad)* + H*", "rev-vdW-DF2": [-2.63, 0.79, 6.0, 7.2, 8.1], "r²SCAN+rVV10": [-2.79, 0.85, 5.4, 6.7, 7.6], "optB88-vdW": [-2.33, 0.92, 4.7, 6.1, 7.1], "RPBE": [-1.15, 0.95, 4.4, 5.8, 6.9], "bonds_at_the_saddle": "C–H 1.47 Å", "log10_prefactor": 14.2}], "SiHCl3*": [{"step": "SiHCl3* → SiHCl3(g)", "rev-vdW-DF2": [0.39, 0.39, 12.4, 12.9, 13.1], "r²SCAN+rVV10": [0.41, 0.41, 12.2, 12.7, 13.1], "optB88-vdW": [0.5, 0.5, 11.2, 11.9, 12.4], "RPBE": [-0.22, 0.0, 13.0, 13.1, 13.1], "log10_prefactor": 16.3}, {"step": "SiHCl3* → SiCl3* + H*", "values": "as above"}, {"step": "SiHCl3* → SiHCl2* + Cl*", "rev-vdW-DF2": [-0.77, 1.02, 1.5, 3.4, 4.7], "r²SCAN+rVV10": [-0.96, 1.0, 1.8, 3.7, 4.9], "optB88-vdW": [-0.62, 1.11, 0.6, 2.7, 4.1], "RPBE": [-0.36, 1.32, -1.6, 0.8, 2.5], "bonds_at_the_saddle": "Si–Cl 2.24 Å", "log10_prefactor": 12.4}], "H2*": [{"step": "H2* → H2(g)", "values": "as above"}, {"step": "H2* → 2 H*", "values": "as above"}], "iPr-dad*": [{"step": "iPr-dad* → CH3CH(CH3)NCHCNCH(CH3)CH3* + H*", "values": "as above"}, {"step": "iPr-dad* → 2 CH3CH(CH3)NCH*", "rev-vdW-DF2": [-0.09, 0.94, 4.2, 5.9, 7.0], "r²SCAN+rVV10": [-0.11, 0.94, 4.3, 5.9, 7.1], "optB88-vdW": [-0.06, 1.02, 3.4, 5.2, 6.4], "RPBE": [-0.63, 0.78, 6.0, 7.3, 8.2], "bonds_at_the_saddle": "C–C 1.95 Å", "log10_prefactor": 14.1}, {"step": "iPr-dad* → iPr-dad(g)", "rev-vdW-DF2": [2.54, 2.54, -5.6, -1.1, 2.1], "r²SCAN+rVV10": [3.06, 3.06, -11.1, -5.6, -1.8], "optB88-vdW": [2.55, 2.55, -5.6, -1.1, 2.1], "RPBE": [0.26, 0.26, 13.0, 13.1, 13.1], "log10_prefactor": 21.3}]}, "the_precursor_alone": {"about": "One dose and purge of the precursor on the clean face at 400 °C, in rev-vdW-DF2's simulation.", "gases_given_off_less_taken_up_per_nm2": {"H2(g)": 4.7, "C2H2(g)": 2.3, "Co(iPr-dad)2(g)": -1.4, "CH3CN(g)": 1.4, "CH3CCH(g)": 0.68, "C2H4(g)": 0.67, "HCN(g)": 0.0071}, "left_on_each_nm2": {"Si*": 4.8, "Co(CH3CH(CH3)NCHCNCH(CH3)CH3)*": 1.4, "N*": 1.4, "C2*": 0.17}, "one_of_its_routes": "Co(iPr-dad)2(g) → Co(CH3CH(CH3)NCHCNCH(CH3)CH3)* + CH3CCH(g) + CH3CN(g) + 1/2 C2H4(g) + C2H2(g) + 3 H2(g) + N*", "steps": [{"step": "Co(iPr-dad)2(g) → Co(iPr-dad)2*", "values": "as above"}, {"step": "Co(iPr-dad)2* → Co(iPr-dad)* + iPr-dad*", "values": "as above"}, {"step": "Co(iPr-dad)* → Co(CH3CH(CH3)NCHCNCH(CH3)CH3)* + H*", "values": "as above"}, {"step": "iPr-dad* → CH3CH(CH3)NCHCNCH(CH3)CH3* + H*", "values": "as above"}, {"step": "CH3CH(CH3)NCHCNCH(CH3)CH3* → CH3CH(CH3)NCHC* + CH3CH(CH3)N*", "values": "as above"}, {"step": "CH3CH(CH3)NCHC* → CH3C(CH3)NCHC* + H*", "values": "as above"}, {"step": "CH3C(CH3)NCHC* → CH3C(CH2)NCHC* + H*", "values": "as above"}, {"step": "CH3C(CH2)NCHC* → CH3C(CH)NCHC* + H*", "values": "as above"}, {"step": "CH3C(CH)NCHC* → CH3C(CH)N* + CHC*", "values": "as above"}, {"step": "CH3CH(CH3)N* → CH3C(CH3)N* + H*", "values": "as above"}, {"step": "CH3C(CH3)N* → CH3C(CH2)N* + H*", "values": "as above"}, {"step": "CH3C(CH2)N* → CH3CN* + CH2*", "values": "as above"}, {"step": "CH3C(CH)N* → CH2C(CH)N* + H*", "values": "as above"}, {"step": "CH2C(CH)N* → CHC(CH)N* + H*", "values": "as above"}, {"step": "CHC(CH)N* → CHCCH* + N*", "values": "as above"}, {"step": "CHCCH* + H* → CH2CCH*", "rev-vdW-DF2": [-0.45, 0.89, 3.3, 4.9, 6.0], "r²SCAN+rVV10": [-0.26, 1.1, 1.0, 3.0, 4.4], "optB88-vdW": [-0.5, 0.96, 2.5, 4.2, 5.5], "RPBE": [-0.41, 0.96, 2.5, 4.3, 5.5], "bonds_at_the_saddle": "C–H 1.61 Å", "log10_prefactor": 12.7}, {"step": "CH2CCH* + H* → CH3CCH*", "rev-vdW-DF2": [-0.61, 0.85, 4.8, 6.3, 7.4], "r²SCAN+rVV10": [-0.57, 0.95, 3.7, 5.5, 6.7], "optB88-vdW": [-0.66, 0.81, 5.1, 6.6, 7.7], "RPBE": [-0.72, 0.86, 4.7, 6.2, 7.4], "bonds_at_the_saddle": "C–H 1.94 Å", "log10_prefactor": 13.8}, {"step": "CH3CCH* → CH3CCH(g)", "rev-vdW-DF2": [2.36, 2.36, -6.4, -2.2, 0.7], "r²SCAN+rVV10": [2.69, 2.69, -9.9, -5.1, -1.7], "optB88-vdW": [2.28, 2.28, -5.6, -1.5, 1.4], "RPBE": [1.51, 1.51, 2.7, 5.3, 7.1], "log10_prefactor": 18.6}, {"step": "CH3CN* → CH3CN(g)", "values": "as above"}, {"step": "CHC* + H* → C2H2*", "values": "as above"}, {"step": "C2H2* → C2H2(g)", "values": "as above"}, {"step": "2 CH2* → C2H4*", "times": "1/2", "values": "as above"}, {"step": "C2H4* → C2H4(g)", "times": "1/2", "values": "as above"}, {"step": "2 H* → H2*", "times": "3", "values": "as above"}, {"step": "H2* → H2(g)", "times": "3", "values": "as above"}]}, "by_thermodynamics": {"about": "Each reactant's most favourable overall reaction by itself or with the film, whatever its rate, among the calculated solids and this network's gases, by rev-vdW-DF2's free energy at 300 °C.", "Co(iPr-dad)2": {"reaction": "20 CoSi2(s) + Co(iPr-dad)2(g) → Si3N4(s) + 21 CoSi(s) + 16 SiC(s) + 16 H2(g)", "electronic energy, and free energy at 200, 300 and 400 °C with each gas at 1 bar, in eV": {"rev-vdW-DF2": [-11.23, -21.73, -23.21, -24.68], "r²SCAN+rVV10": [-10.96, -21.47, -22.94, -24.41], "optB88-vdW": [-12.04, -22.54, -24.02, -25.49], "RPBE": [-5.83, -16.33, -17.81, -19.28]}, "agreement": "The functionals agree on the sign at 300 °C, where they differ by up to 6.21 eV, or 28% of its mean size."}, "SiHCl3": {"reaction": "SiHCl3(g) → 1/4 Si(s) + 3/4 SiCl4(g) + 1/2 H2(g)", "electronic energy, and free energy at 200, 300 and 400 °C with each gas at 1 bar, in eV": {"rev-vdW-DF2": [-0.01, -0.08, -0.09, -0.1], "r²SCAN+rVV10": [0.0, -0.07, -0.08, -0.09], "optB88-vdW": [0.0, -0.06, -0.07, -0.09], "RPBE": [0.08, 0.01, 0.0, -0.01]}, "agreement": "The functionals disagree on the sign at 300 °C, where they differ by up to 0.09 eV."}, "H2": "none"}, "decomposition_in_the_gas": {"method": "Single points in Gaussian bases in our DFT code, on PBE0-D3(BJ) structures, for the single steps that a search with the learned potential OrbMol-v2 found likeliest. Saddles have transition-state theory's rates, and bonds that break without one a ceiling, from rejoining at every collision. The rates are for 10 Pa of the vapour in 100 Pa of N2, and are forward ones alone, so less is lost where the products rejoin. Surfaces, chains and routes of several steps aren't counted, and can be far faster. Against 5 measured rates of silanes' and aluminium alkyls' eliminations at high pressure, the rates were off by a mean factor of 18.1 in ωB97M-V, 19.8 in PBE0-D3(BJ) and 86.0 in r²SCAN-D4. As free-energy barriers, in ωB97M-V, 8 differences between them of over 0.2 eV (0.68 on average) were 29% off, and 100% had the right sign. So ωB97M-V missed our pass mark (tenfold, with differences under 50% off and 85% right in sign). No transition metal's rate was checked, nor the slowing at low pressure. These rates aren't in the simulation.", "Co(iPr-dad)2": {"fastest_at_400_°C": "Co(iPr-dad)2 → Co(CH3CH(CH3)NCHCHNCHCH3)(iPr-dad) + CH3", "doubts": ["The total lacks Co(iPr-dad)2 → Co(CH3CH(CH3)NCHCHNH)(iPr-dad) + CH3CHCH2, which has no rate but may be faster."], "log10 of a ceiling on the calculated channels' forward rate per second at 200, 300 and 400 °C": {"ωB97M-V": [-4.6, -0.4, 2.6], "PBE0-D3(BJ)": [-3.8, 0.3, 3.2], "r²SCAN-D4": [-2.3, 1.6, 4.3], "ωB97M(2)": [-4.8, -0.5, 2.5]}}, "SiHCl3": {"fastest_at_400_°C": "SiHCl3 → SiCl2 + HCl", "log10 of the calculated channels' forward rate per second at 200, 300 and 400 °C": {"ωB97M-V": [-18.0, -12.5, -8.6], "PBE0-D3(BJ)": [-16.2, -11.0, -7.4], "r²SCAN-D4": [-15.6, -10.5, -7.0], "ωB97M(2)": [-18.8, -13.1, -9.2], "CCSD(T)": [-18.4, -12.8, -8.9]}}, "H2": {"fastest_at_400_°C": "H2 → 2 H", "log10 of a ceiling on the calculated channels' forward rate per second at 200, 300 and 400 °C": {"ωB97M-V": [-39.8, -31.6, -25.8], "PBE0-D3(BJ)": [-38.0, -30.1, -24.5], "r²SCAN-D4": [-39.4, -31.3, -25.6], "ωB97M(2)": [-39.8, -31.6, -25.8], "CCSD(T)": [-40.2, -31.9, -26.1]}}}}, "simulated_growth": {"about": "Simulated every 25 °C. Growth is the metal's atoms a nm² in the last cycle, and counts from 0.15. It's unlimited, as in chemical vapour deposition, if it's over 30 or if a dose of the precursor by itself still deposits over a quarter as much after 200 to 1,900 s of it, on the shared steps, which lack any traps or routes that this cycle's add. That deposit may then still be changing, by tenfold or more. What one reactant deposits otherwise is named at about that share, and etching is a net loss of the metal. Such rates assume an endless supply of gas. Self-limited growth needn't be saturated, since the cycle may clear the residues that stop a reactant by itself. A window is where growth is self-limited, the metal's share of the deposit is within 9 at.% of the film's, the precursor doesn't go on depositing with its residues, and no foreign solid is named. One is named only if it's favoured at the end of every dose (in unlimited growth, of the precursor's), among the elements and the incomplete set of compounds, nearly all binary, that were calculated. The face also has to hold over one atom a nm² of each of its foreign elements, even if only in whole ligands, so a solid may be favoured within a window too. Of several, the one that gains most for each of its atoms is named, though another may be more stable. All four functionals put every checked deposition from a halide, a carbonyl or RuO4 too far uphill, by about half of its enthalpy's mean size, so a lack of growth, or etching, may be false even where they agree.", "doubt": "Any metal from the precursor by itself grows at this compound face's rates, though it would soon cover the face, so such growth may be false. The precursor's carbon has no sink in the model's main runs, so any that stays shuts the face, and limits the growth by assumption. A lack of deposition by the precursor alone, or a window's upper end, is therefore no sign that it's stable. In the other limit, if its carbon can also become graphite with no barrier, which may be too easy, the precursor alone still stops up to 650 °C in rev-vdW-DF2. Other residues, or fragments that don't reach bare C, can still shut the face, so that is no sign of stability either. ", "rev-vdW-DF2": {"outcomes": {"50 to 75 °C": "no growth of CoSi2, with solid C favoured", "100 °C": "no growth of CoSi2", "125 to 175 °C": "no growth of CoSi2, with solid C favoured", "200 to 450 °C": "no growth of CoSi2, with solid Si3N4 favoured", "475 to 575 °C": "self-limited growth, off the film's composition, with solid C favoured", "600 to 650 °C": "self-limited growth, off the film's composition"}, "°C": [100, 150, 200, 250, 300, 350, 400], "Co in a cycle": [0, 0, 0, 0, 0, 0, 0.025], "Si in a cycle": [0, 0.0067, 0, 0, 0, 0.0069, 0.026], "Co from the precursor alone, with no sink for its carbon": [0, 0, 0, 0, 0, 0, 0], "Co from the precursor alone, if its residues can form solids, and its carbon graphite, with no barrier": [0, 0, 0, 0, 0, 0, 0], "still_changing_in_the_last_cycle": "50 and 175 to 200 °C", "C left in broken ligands by its first dose": [13, 15, 15, 14, 11, 11, 12], "at_400_°C_where_the_cycles_give_no_growth": {"left_on_each_nm2": {"Si*": 6.0, "Co(CH3CH(CH3)NCHCNCH(CH3)CH3)*": 1.6, "N*": 0.87}}}, "r²SCAN+rVV10": {"outcomes": {"50 °C": "no growth of CoSi2", "75 to 125 °C": "no growth of CoSi2, with solid C favoured", "150 to 650 °C": "no growth of CoSi2, with solid Si3N4 favoured"}, "°C": [100, 150, 200, 250, 300, 350, 400], "Co in a cycle": [0, 0, 0, 0, 0, 0, 0], "Si in a cycle": [0, 0, 0, 0.0059, 0.0065, 0, 0], "Co from the precursor alone, with no sink for its carbon": [0, 0, 0, 0, 0, 0, 0], "Co from the precursor alone, if its residues can form solids, and its carbon graphite, with no barrier": [0, 0, 0, 0, 0, 0, 0], "still_changing_in_the_last_cycle": "75, 125 and 300 °C", "where_the_film_loses_almost_only_Si,_which_can't_last": "50 °C", "C left in broken ligands by its first dose": [13, 13, 15, 14, 12, 12, 12], "at_400_°C_where_the_cycles_give_no_growth": {"left_on_each_nm2": {"Si*": 16, "Co(CH3CH(CH3)NCHCNCH(CH3)CH3)*": 1.6, "N*": 1.4}, "most_limiting_step": "Co(iPr-dad)* → Co* + iPr-dad*, in the dose and purge of H2. Its barrier on the bare face is 1.67 eV. Made ten times faster both ways, it raises the growth a few cycles later from 8e-05 to 0.00067, the most of 1 tried that pile up no residue. Over the last 20 of 200 more cycles the mean growth is 0.00064 with that haste, and 8.1e-05 without. It makes a bare adatom, which real growth may not need."}}, "optB88-vdW": {"outcomes": {"50 to 75 °C": "no growth of CoSi2", "100 to 150 °C": "no growth of CoSi2, with solid C favoured", "175 to 375 °C": "no growth of CoSi2, with solid Si3N4 favoured", "400 to 500 °C": "self-limited growth, off the film's composition, with solid Si3N4 favoured", "525 to 575 °C": "self-limited growth, off the film's composition", "600 to 650 °C": "unlimited growth, off the film's composition, with solid C favoured"}, "°C": [100, 150, 200, 250, 300, 350, 400], "Co in a cycle": [0, 0, 0, 0, 0.015, 0.033, 0.15], "Si in a cycle": [0, 0, 0, 0, 0.029, 0.034, 0.15], "Co from the precursor alone, with no sink for its carbon": [0, 0, 0, 0, 0, 0, 0], "Co from the precursor alone, if its residues can form solids, and its carbon graphite, with no barrier": [0, 0, 0, 0, 0, 0, 0], "still_changing_in_the_last_cycle": "325 to 350 °C", "earlier_cycles_that_did_grow_where_the_last_doesn't,_if_ten_or_more": {"375 °C": 18}, "C left in broken ligands by its first dose": [12, 14, 15, 14, 13, 9.8, 12], "at_375_°C_where_the_cycles_give_no_growth": {"left_on_each_nm2": {"N*": 11, "Co(CH3CH(CH3)NCHCNCH(CH3)CH3)*": 0.27, "Si*": 0.15}}}, "RPBE": {"outcomes": {"50 to 650 °C": "no growth of CoSi2"}, "°C": [100, 150, 200, 250, 300, 350, 400], "Co in a cycle": [0, 0, 0, 0, 0, 0, 0], "Si in a cycle": [0, 0, 0, 0, 0, 0, 0], "Co from the precursor alone, with no sink for its carbon": [0, 0, 0, 0, 0, 0, 0], "Co from the precursor alone, if its residues can form solids, and its carbon graphite, with no barrier": [0, 0, 0, 0, 0, 0, 0], "C left in broken ligands by its first dose": [0, 0, 0, 0, 0, 0, 0], "at_400_°C_where_the_cycles_give_no_growth": {"left_on_each_nm2": {"Si*": 7.3}}}, "rev-vdW-DF2, if every adsorbate crowds every other": {"50 to 100 °C": "no growth of CoSi2", "125 to 200 °C": "no growth of CoSi2, with solid C favoured", "225 to 425 °C": "no growth of CoSi2, with solid Si3N4 favoured", "450 °C": "no growth of CoSi2, with solid C favoured", "475 to 550 °C": "self-limited growth, off the film's composition, with solid C favoured", "575 to 650 °C": "self-limited growth, off the film's composition"}, "rev-vdW-DF2, if a metal atom can join or leave the film with one halogen, as at a kink": {"50 to 75 °C": "no growth of CoSi2, with solid C favoured", "100 °C": "no growth of CoSi2", "125 to 175 °C": "no growth of CoSi2, with solid C favoured", "200 to 450 °C": "no growth of CoSi2, with solid Si3N4 favoured", "475 to 575 °C": "self-limited growth, off the film's composition, with solid C favoured", "600 to 650 °C": "self-limited growth, off the film's composition"}}, "one_simulated_cycle": {"about": "Cycle 100 of rev-vdW-DF2's simulation at 475 °C, on each nm². Only the largest amounts are given.", "doses": [{"dose": "Co(iPr-dad)2", "gases_given_off_less_taken_up": {"H2(g)": 0.93, "C2H2(g)": 0.65, "CH3CN(g)": 0.24, "Co(iPr-dad)2(g)": -0.24, "C2H4(g)": 0.05, "HCN(g)": 0.0099}, "left_after_its_purge": {"Co(CH3CH(CH3)NCHCNCH(CH3)CH3)*": 1.6, "N*": 0.82, "Co*": 0.36}, "change_in_solids": {}}, {"dose": "SiHCl3", "gases_given_off_less_taken_up": {"SiHCl3(g)": -43, "SiCl2(g)": 43, "HCl(g)": 41, "H2(g)": 0.79, "C2H2(g)": 0.024, "HCN(g)": 0.008}, "left_after_its_purge": {"Cl*": 2.1, "Co(CH3CH(CH3)NCHCNCH(CH3)CH3)*": 1.6, "N*": 0.82, "Co*": 0.15}, "change_in_solids": {"CoSi(s)": 0.21}}, {"dose": "H2", "gases_given_off_less_taken_up": {"HCl(g)": 2.1, "H2(g)": -1.2, "NH3(g)": 0.46, "C2H2(g)": 0.42, "CH3CN(g)": 0.24, "C2H4(g)": 0.14, "CH3CCH(g)": 0.085}, "left_after_its_purge": {"Co(CH3CH(CH3)NCHCNCH(CH3)CH3)*": 1.4, "N*": 0.59, "Co*": 0.36}, "change_in_solids": {"CoSi(s)": 0.025}}]}, "simulated_window_up_to_400_°C": {"rev-vdW-DF2": "none", "r²SCAN+rVV10": "none", "optB88-vdW": "none", "RPBE": "none", "agreement": "No functional has one.", "rev-vdW-DF2, if every adsorbate crowds every other": "none", "rev-vdW-DF2, if the steps whose tops weren't found have no barrier": "none", "rev-vdW-DF2, if a metal atom can join or leave the film with one halogen, as at a kink": "none", "self-limited growth, without the window's other conditions": {"rev-vdW-DF2": "none", "r²SCAN+rVV10": "none", "optB88-vdW": "400 °C", "RPBE": "none"}}}